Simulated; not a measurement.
{"formula": "Ca3InN3", "space_group": "P6_3/m", "property": "refractive index and optical absorption", "method": {"name": "r²SCAN by independent particles, moved to HSE06's gap, without excitons, local fields, phonons or spin–orbit coupling", "program": "dft", "known_error": "In our tests on 54 crystals with direct gaps over 1.2 eV, it missed the refractive index measured below the gap by 3% on average, while Abbe numbers were about a quarter too high, and absorption near the edge was often only half the measured."}, "notes": ["The onsets share the error of HSE06's gap. In our tests on 150 semiconductors to which it gave 1 to 4 eV, HSE06 missed the measured gap by 0.3 eV on average, and was up to about 1 eV too narrow in ionic ones."], "caution": "Some of these results are doubtful; see the notes after them.", "values": {"refractive_index_at_long_wavelengths": 2.51, "electronic_permittivity": 6.32, "refractive_index_at_589_nm": 2.97, "refractive_index_at_589_nm_by_polarisation": {"across c": 3.15, "along c": 2.56}, "birefringence_at_long_wavelengths": 0.36, "birefringence_at_589_nm": 0.599, "abbe_number": null, "onset_of_direct_absorption_at_1_per_μm_eV": 1.94, "onset_above_band_gap_eV": 0.49, "onset_of_direct_absorption_at_10_per_μm_eV": 2.51, "direct_absorption_at_589_nm_per_μm": 5.7, "efficiency_of_an_ideal_solar_cell_0.5_μm_thick_by_direct_absorption_percent": 16.8}, "structure": {"cell": {"a": 7.42, "c": 5.047}, "sites": [["Ca", "6h", 0.3396, 0.0652, 0.25], ["In", "2c", "1/3", "2/3", 0.25], ["N", "6h", 0.0663, 0.6974, 0.25]], "relaxed_in": "r²SCAN", "starting_structure": "a calculated one from the Materials Project"}, "ground_state": {"method": "r²SCAN", "program": "dft", "energy_above_hull_meV_per_atom": 76, "magnetic_order": "none"}, "notes_on_the_results": {"notes": ["Every transition is moved up by 0.58 eV, which makes the least direct gap 1.80 eV, as in HSE06. The band gap in HSE06 is 1.45 eV, and without phonons nothing is absorbed between the two.", "The transition across r²SCAN's least direct gap, at Γ, is forbidden or nearly so: its Kane energy 2|p|²/m is under 0.01 eV. The first transition at that point whose mean Kane energy is 1 eV or more lies 0.14 eV higher.", "The polarisations' onsets lie close together: their spread, from where one reaches 1 per μm to where all do, is 0.03 eV.", "Up to 9 eV, the mean ε₂, smoothed by 0.1 eV, has peaks of 7.8 at 3.5 eV, 6.4 at 4.6 eV and 5.4 at 7.6 eV.", "Light of 589 nm lies above the direct gap, so the index there is the real part of a complex one, which we haven't tested and which can change fast with the wavelength. The mean index rises by 0.1210 from 656 to 486 nm, for an Abbe number of 16.3, which doesn't count, since the crystal absorbs at or near those wavelengths.", "Sunlight (AM1.5G) offers 30.9 mA/cm² above the band gap of 1.45 eV, of which a film 500 nm thick on a mirror, with no reflection at its front, absorbs 16.1 by direct transitions. With only the radiative loss of a perfect absorber with that gap, a film's efficiency would be 16.8%. With so indirect a gap a real film also absorbs with a phonon's help, as silicon does, and could be far more efficient.", "The remaining notes are on the crystal's structure and ground state.", "Another structure of this formula, one built by analogy with a form of Ca₃AlN₃, in space group P2_1/c, lies 19 meV per atom below the crystal.", "At its size, the gap in r²SCAN is typically 20 to 40% too narrow, by our tests, and can be under half the real one."]}, "run_times": {"this_property": ["HSE06 single point with band energies (14 atoms, 96 k-points, bands at 2 k-points): 46 s on 16 vCPUs (Intel Xeon).", "r²SCAN single point with independent-particle optics (14 atoms, 175 k-points, 137 bands, k·p interpolation between the k-points): 55 s on 4 vCPUs (AMD EPYC).", "r²SCAN single point with independent-particle optics (14 atoms, 175 k-points, 1 k-point for the optics, 50 empty bands): 18 s on 4 vCPUs (AMD EPYC).", "Together these used 17 vCPU-minutes."]}}